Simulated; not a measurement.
{"formula": "La10NiSb5", "space_group": "Pmc2_1", "property": "Mössbauer parameters", "of": {"nucleus": "121Sb"}, "method": {"name": "r²SCAN+rVV10", "program": "dft", "known_error": "In our tests its isomer shifts missed 16 measured ones by 0.5 mm/s on average, and its quadrupole couplings missed 83 measured ones of various elements, three of them Sb's, by 10% in the median."}, "notes": ["The parameters are for atoms at rest. Velocities are for the γ ray of 37.13 keV. The coupling is eQVzz, for the ground level's tabulated quadrupole moment Q of −543 mb (Stone, IAEA, INDC(NDS)-0833, 2021). A site's number counts its element's sites in the structure's order.", "The hyperfine field rests on the calculated magnetic order, leaves out its orbital and dipolar parts, and isn't given as a value. At Sb in Pd₂MnSb it was 15% too large (Phys. Rev. C 13, OSTI 7362589).", "The isomer shift is against InSb, from the density at the nucleus by a straight line that is fitted to the measured shifts of 16 sites. In our tests that line put InSb itself at +0.47 mm/s, and not at zero. How well it ranks similar crystals hasn't been tested.", "Spin–orbit coupling is left out, which can move the gradients at and beside Sb. In our tests it moved some heavy elements' by next to nothing, and Bi's in Bi₂Se₃ by over half.", "The gradients are those of the magnetic state, whose order, uneven filling of the orbitals or slight distortion can give a site a gradient or an asymmetry that the structure's symmetry forbids.", "A range runs over a site's atoms, which the magnetic state makes differ."], "caution": "The crystal's structure or ground state is in some doubt; see the notes after the results.", "structure": {"cell": {"a": 9.575, "b": 8.357, "c": 12.644}, "sites": [["La", "2a", 0, 0.1021, 0], ["La", "2a", 0, 0.2092, 0.2985], ["La", "2a", 0, 0.3724, 0.6042], ["La", "2b", 0.5, 0.0976, 0.0157], ["La", "2b", 0.5, 0.2645, 0.2957], ["La", "2b", 0.5, 0.416, 0.5758], ["La", "4c", 0.1938, 0.4494, 0.8625], ["La", "4c", 0.2756, 0.058, 0.738], ["Ni", "2a", 0, 0.1746, 0.7853], ["Sb", "2b", 0.5, 0.3326, 0.821], ["Sb", "4c", 0.2419, 0.3257, 0.124], ["Sb", "4c", 0.2554, 0.176, 0.4734]], "relaxed_in": "r²SCAN+rVV10", "starting_structure": "a guess, made by putting other elements into another crystal's structure, and relaxing or resizing it with learned potentials"}, "values": {"sites": {"Sb1": {"isomer_shift_mm_per_s": 1.16, "quadrupole_coupling_mm_per_s": -3.48, "Vzz_1e21_V_per_m2": 7.94, "asymmetry": 0.33, "Vzz_axis": "at 70° to its shortest bond (to La)", "contact_hyperfine_field_T": null}, "Sb2": {"isomer_shift_mm_per_s": 1.38, "quadrupole_coupling_mm_per_s": 2.27, "Vzz_1e21_V_per_m2": -5.18, "asymmetry": {"from": 0.37, "to": 0.42}, "Vzz_axis": "at 46° to its shortest bond (to La)", "contact_hyperfine_field_T": null}, "Sb3": {"isomer_shift_mm_per_s": 1.43, "quadrupole_coupling_mm_per_s": 1.38, "Vzz_1e21_V_per_m2": -3.16, "asymmetry": {"from": 0.31, "to": 0.34}, "contact_hyperfine_field_T": null}}, "mean_isomer_shift_mm_per_s": 1.36}, "ground_state": {"method": "r²SCAN+rVV10", "program": "dft", "energy_above_hull_meV_per_atom": 19, "magnetic_order": "ferromagnetic", "kind_of_order_is_decided_in_this_method": false}, "notes_on_the_results": {"notes": ["At Sb1 the calculation gives a contact hyperfine field of +3.9 to +6.8 T, counted as positive along the crystal's net spin moment.", "At Sb2 the calculation gives a contact hyperfine field of +0.3 to +0.8 T, counted as positive along the crystal's net spin moment.", "At Sb3 the calculation gives a contact hyperfine field of −1.3 to +0.6 T, counted as positive along the crystal's net spin moment.", "By Löwdin's projections, Sb1's valence shell holds 1.48 s and 3.72 p electrons, of which the p orbital along the axis of Vzz holds 1.23 electrons, and the two across it 1.24 each on average; Sb2's valence shell holds 1.52 s and 3.81 p electrons, of which the p orbital along the axis of Vzz holds 1.29 electrons, and the two across it 1.26 each on average; Sb3's valence shell holds 1.51 s and 3.81 p electrons, of which the p orbital along the axis of Vzz holds 1.27 electrons, and the two across it 1.27 each on average. These counts move charge from anions to cations, so they compare only between sites with like neighbours, and to about 0.03 electron. In our tests an imbalance of under 0.2 electron followed the gradient poorly. In a few test crystals an s electron was worth about −19 mm/s of shift, and a p electron +1.", "The remaining notes are on the crystal's structure and ground state.", "The magnetic order is undecided, since the lowest states are too close to rank with confidence. DFT often gives a metal weak moments that the real one lacks, so this one's may not be real."]}, "run_times": {"this_property": ["r²SCAN+rVV10 single point with electric field gradients, with its SCF unconverged, 4 runs (32 atoms, spin-polarised): from 40 min to 99 min (both of those: 96 k-points) on 16 vCPUs (Intel Xeon), summing to 4.5 h.", "r²SCAN+rVV10 single point with electric field gradients, 2 runs (32 atoms, spin-polarised): 76 min (96 k-points) and 82 min (72 k-points) on 32 vCPUs (Intel Xeon).", "r²SCAN+rVV10 single point, with its SCF unconverged (32 atoms, 96 k-points, spin-polarised): 44 min on 16 vCPUs (Intel Xeon).", "r²SCAN+rVV10 single point (32 atoms, 96 k-points, spin-polarised): 74 min on 32 vCPUs (Intel Xeon).", "Together these used 208 vCPU-hours."]}}